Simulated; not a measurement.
{"formula": "MnPdPtAl", "space_group": "F-43m", "property": "altermagnetism and spin splitting", "method": {"name": "r²SCAN", "program": "dft", "known_error": "Its classing of a given order agreed with a second analysis for all 137 antiferromagnets in our tests, so it is as sure as the calculated order and structure."}, "notes": ["These values belong to the calculated collinear order, which may well not be the real one, and another order would have others.", "The values leave out spin–orbit coupling.", "The remaining notes are on the crystal's structure and ground state.", "r²SCAN can give a metal moments that are too large, or that the real one lacks, and can choose the wrong order."], "caution": "The crystal's structure or ground state is in some doubt; see the notes after the results.", "structure": {"cell": {"a": 6.159}, "sites": [["Mn", "4a", 0, 0, 0], ["Pd", "4c", 0.25, 0.25, 0.25], ["Pt", "4d", 0.75, 0.75, 0.75], ["Al", "4b", 0.5, 0.5, 0.5]], "relaxed_in": "r²SCAN", "starting_structure": "a calculated one from the Alexandria database"}, "values": {"is_altermagnet": false, "largest_spin_moment_within_a_sphere_μB": 4.06}, "ground_state": {"method": "r²SCAN", "program": "dft", "energy_above_hull_meV_per_atom": 25, "magnetic_order": "antiferromagnetic", "kind_of_order_is_decided_in_this_method": false}, "notes_on_the_results": {"notes": ["In the calculated order, spins are opposed in 2/3 of the Mn–Mn pairs at 4.36 Å and in 1/3 at 6.16 Å. The real crystal's pattern can be another.", "It isn't an altermagnet, since a translation takes one spin's atoms to the other's, which makes the two spins' bands the same at every k-point. None of the orders that were searched is one.", "The remaining notes are on the crystal's structure and ground state.", "The magnetic order is undecided, since the lowest states are too close to rank with confidence.", "In its magnetic order, a distortion strains the crystal by up to 2.3%, which is averaged out in the structure that is given."]}}